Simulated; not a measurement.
{"formula": "SrAu8Bi3", "space_group": "P3m1", "property": "orbital make-up of the electronic states", "method": {"name": "r²SCAN, with Löwdin's projections of the states", "program": "our DFT code", "known_error": "In our tests on 61 crystals, our DFT code and VASP agreed within 0.05 eV on a centre and 1 point on a share nine times in ten, but another choice of orbitals often changes a share by 10 to 60% of itself, and typically moves a centre by 0.1 eV, or by 0.3 for an early metal's d and 0.7 for a metal's p."}, "notes": ["Our DFT code projects the states on free atoms' orbitals, made orthogonal by Löwdin's method, and our own script averages over energy, so counts and shares are approximate.", "A shell's centre is the mean energy of the middle 80% of its filled states, over all its element's atoms, and its marks are the means around their 10% and 90% points. Its count includes its share of the bonds, so a formally empty shell has one too.", "Energies are from the Fermi level, and states are counted down to −12 eV, or −17 for Bi 6s and Bi 6p. A shell may have gaps between its marks, so its centre is a mean and needn't be a level. Weight in a distant band can pull a mark far out, and the centre too.", "Densities of states are of both spins, and are converged to about 5%, except beside narrow peaks and in dips. Those at the Fermi level are averaged over about 0.1 eV, so beside a steep edge they take in its tail.", "The rest of the states lies in shells that aren't named, such as most elements' outer s, or in no orbital, as between the atoms. Most metals' empty p shells aren't projected on, so their neighbours' counts and shares take in part of that weight.", "The empty d shell of Sr is projected on for the shares, and not for the counts.", "The d shell of Sr is wide enough to take in part of the neighbours' states, so its weight at the Fermi level can be too high.", "These states are calculated without spin–orbit coupling, which would split Au 5d and Bi 6p."], "caution": "The crystal's structure or ground state is in some doubt; see the notes after the results.", "values": {"filled_shells": {"Au 5d": {"electrons_per_atom": 9.8, "centre_eV": -4.45, "lower_mark_eV": -6.0, "upper_mark_eV": -2.7}, "Bi 6s": {"electrons_per_atom": 2.0, "centre_eV": -10.98, "lower_mark_eV": -12.6, "upper_mark_eV": -4.7}, "Bi 6p": {"electrons_per_atom": 3.3, "centre_eV": -3.22, "lower_mark_eV": -6.7, "upper_mark_eV": -0.7}}, "states_at_the_fermi_level_per_eV_per_atom": 0.21, "mean_states_per_eV_per_atom_in_ranges_from_the_fermi_level": {"−1.5 to 0 eV": 0.37, "−0.3 to 0 eV": 0.22, "0 to 0.3 eV": 0.29, "0 to 1.5 eV": 0.35}, "shares_at_the_fermi_level_percent": {"Bi 6p": 38, "Au 5d": 14, "Sr 4d": 8, "Bi 6s": 2, "the rest": 38}, "states_at_the_fermi_level_per_eV_per_atom_of_its_element": {"Sr 4d": 0.21, "Au 5d": 0.045, "Bi 6s": 0.015, "Bi 6p": 0.32}}, "structure": {"cell": {"a": 5.717, "c": 9.331}, "sites": [["Sr", "1a", 0, 0, 0], ["Au", "1b", "1/3", "2/3", 0.066], ["Au", "1b", "1/3", "2/3", 0.5688], ["Au", "3d", 0.165, 0.835, 0.3147], ["Au", "3d", 0.5023, 0.4977, 0.821], ["Bi", "1a", 0, 0, 0.599], ["Bi", "1c", "2/3", "1/3", 0.1529], ["Bi", "1c", "2/3", "1/3", 0.534]], "relaxed_in": "r²SCAN", "starting_structure": "a calculated one from the Alexandria database"}, "ground_state": {"method": "r²SCAN", "program": "our DFT code", "energy_above_hull_meV_per_atom": 53, "magnetic_order": "none"}, "notes_on_the_results": {"notes": ["Within 1.5 eV of the Fermi level the density of states, per eV and atom and averaged over about 0.1 eV, is highest (0.76) at −1.00 eV. It stays above half of that from −1.13 to −0.83 eV. Within 1.5 eV of the Fermi level it is lowest (0.21) at −0.10 eV.", "The remaining notes are on the crystal's structure and ground state.", "Another structure of this formula, one from Alexandria in space group R3m, lies 16 meV per atom below the crystal.", "Spin–orbit coupling takes the ground state's density of states at the Fermi level from 0.21 to 0.27 per eV per atom."]}, "run_times": {"this_property": ["Our DFT code, r²SCAN single point with density of states, 2 runs (12 atoms, 196 k-points, 1,183-point k-mesh for the density of states): 86 to 89 s each on 16 vCPUs (Intel Xeon).", "Of these, the runs added for the analysis of the shells (methods run: r²SCAN) used 23 vCPU-minutes.", "Of these, the runs added for the analysis of the Fermi level (methods run: r²SCAN) used 24 vCPU-minutes.", "A calculation may also rest on runs that weren't added for it."]}}